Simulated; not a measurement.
{"formula": "MgV2Ni9", "space_group": "P4/mmm", "property": "plasma frequency and Fermi velocity", "method": {"name": "r²SCAN", "program": "The DFT code and BoltzTraP2 26.3.1", "known_error": "In our tests on 28 metals, its plasma frequencies missed the measured ones by 13% in the median and were mostly too high, most of all in the magnets Fe and FeSn, at 1.7 and 2.6 times the measured."}, "notes": ["BoltzTraP2 interpolated the bands from 355 irreducible k-points. The sums over the Fermi surface are at 300 K, without spin–orbit coupling. The plasma frequency is Drude's, unscreened. All electrons are taken to have one mean free path λ, which isn't calculated. Correlations that make electrons heavier are left out."], "values": {"plasma_frequency_eV": 1.99, "rms_fermi_velocity_1e5_m_per_s": 2.7, "resistivity_times_mean_free_path_1e-16_ohm_m2": 41.6, "lowest_plasma_frequency_eV": 1.74, "highest_plasma_frequency_eV": 2.11, "resistivity_times_mean_free_path_along_best_axis_1e-16_ohm_m2": 37.5, "resistivity_times_mean_free_path_along_worst_axis_1e-16_ohm_m2": 53.2}, "structure": {"cell": {"a": 3.543, "c": 10.615}, "sites": [["Mg", "1a", 0, 0, 0], ["V", "2g", 0, 0, 0.33], ["Ni", "1c", 0.5, 0.5, 0], ["Ni", "2e", 0, 0.5, 0.5], ["Ni", "2h", 0.5, 0.5, 0.3389], ["Ni", "4i", 0, 0.5, 0.1775]], "relaxed_in": "r²SCAN", "starting_structure": "a calculated one from the Alexandria database"}, "ground_state": {"method": "r²SCAN", "program": "dft", "energy_above_hull_meV_per_atom": 9, "magnetic_order": "none"}, "notes_on_the_results": {"notes": ["The plasma frequency is 2.11 eV in the ab plane and 1.74 along c, with a root mean square of 1.99. On their own k-mesh, these sums have 0.23 states per eV and atom at the Fermi level.", "The resistivity times λ is 37.5 × 10⁻¹⁶ Ω m² in the ab plane and 53.2 along c, with a harmonic mean of 41.6."]}, "run_times": {"this_property": ["r²SCAN single point with band energies (12 atoms, 324 k-points, bands at 60 k-points): 15 s on 4 vCPUs (AMD EPYC).", "r²SCAN single point with band energies, 4 runs (12 atoms, 324 k-points): from 11 s (bands at 164 k-points) to 21 s (bands at 320 k-points) on 16 vCPUs (AMD EPYC), summing to 68 s.", "BoltzTraP2, band interpolation and Boltzmann transport, 3 runs (12 atoms, 12 bands): from 5 s (60 irreducible k-points) to 5 s (355 irreducible k-points) on 4 vCPUs (Intel Xeon), summing to 15 s.", "Together these used 20 vCPU-minutes."]}}